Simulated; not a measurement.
{"formula": "WNi9Al2", "space_group": "P4/mmm", "property": "electric field gradients and quadrupole couplings", "method": {"name": "r²SCAN", "program": "our DFT code", "known_error": "In our tests on 74 crystals, 83 quadrupole couplings of various elements lay typically 10% from the measured ones, and within 25% four times in five, though small ones can be far off."}, "notes": ["The gradients are for atoms at rest. Vzz is the tensor's principal value of largest size. A coupling is the size of eQVzz/h, for the isotope's tabulated quadrupole moment Q (Stone, IAEA, INDC(NDS)-0833, 2021). A site's number counts its element's sites in the structure's order.", "Spin–orbit coupling is left out, which can move the gradients at and beside W. In our tests it moved some heavy elements' by next to nothing, and Bi's in Bi₂Se₃ by over half.", "The gradient at Ni1, Ni2, Ni3 and Ni4 is less sure than the known error says. In our repeats of gradients over 0.3 × 10²¹ V/m² that passed our other checks, our DFT code's and VASP's sizes differed by over a quarter at 17 of 48 sites of Ni and 12 of 44 of Ir, against 4% of all others.", "We haven't compared a gradient at W with measurement, so the known error doesn't cover it."], "caution": "Some of these results are doubtful; see the notes after them.", "structure": {"cell": {"a": 3.561, "c": 10.563}, "sites": [["W", "1a", 0, 0, 0], ["Ni", "1c", 0.5, 0.5, 0], ["Ni", "2e", 0, 0.5, 0.5], ["Ni", "2h", 0.5, 0.5, 0.3341], ["Ni", "4i", 0, 0.5, 0.1668], ["Al", "2g", 0, 0, 0.3399]], "relaxed_in": "r²SCAN", "starting_structure": "a calculated one, made by putting other elements into a structure from the Materials Project or the Crystallography Open Database and relaxing it with the learned potential PET-OMat"}, "values": {"sites": {"W": {"Vzz_1e21_V_per_m2": 4.9, "asymmetry": 0.0}, "Ni1": {"Vzz_1e21_V_per_m2": -3.28, "asymmetry": 0.0, "isotope": "61Ni", "quadrupole_coupling_size_MHz": 12.8, "highest_NQR_line_MHz": 6.42}, "Ni2": {"Vzz_1e21_V_per_m2": -3.0, "asymmetry": 0.14, "isotope": "61Ni", "quadrupole_coupling_size_MHz": 11.7, "highest_NQR_line_MHz": 5.89}, "Ni3": {"Vzz_1e21_V_per_m2": -3.12, "asymmetry": 0.0, "isotope": "61Ni", "quadrupole_coupling_size_MHz": 12.2, "highest_NQR_line_MHz": 6.11}, "Ni4": {"Vzz_1e21_V_per_m2": -3.51, "asymmetry": 0.18, "isotope": "61Ni", "quadrupole_coupling_size_MHz": 13.8, "highest_NQR_line_MHz": 6.92}, "Al": {"Vzz_1e21_V_per_m2": 0.16, "asymmetry": 0.0, "Vzz_axis": "along c", "isotope": "27Al", "quadrupole_coupling_size_MHz": 0.572, "highest_NQR_line_MHz": 0.172}}}, "ground_state": {"method": "r²SCAN", "program": "our DFT code", "energy_above_hull_meV_per_atom": 0, "magnetic_order": "none"}, "notes_on_the_results": {"notes": ["By Löwdin's projections, Al's p orbital along the axis of Vzz holds 0.86 electrons, and the two across it 0.85 each on average. These counts move charge from anions to cations, so they compare only between sites with like neighbours, and to about 0.03 electron. In our tests an imbalance of under 0.2 electron followed the gradient poorly.", "At W, Ni1, Ni2, Ni3 and Ni4, a coarser mesh of k-points may change the gradient by up to a quarter, or by 0.04 × 10²¹ V/m² where it is small."]}, "run_times": {"this_property": ["Our DFT code, r²SCAN single point with electric field gradients (12 atoms, 1,352 k-points): 16 s on 16 vCPUs (AMD EPYC).", "Our DFT code, r²SCAN single point with electric field gradients (12 atoms, 726 k-points): 35 s on 4 vCPUs (AMD EPYC).", "Our DFT code, r²SCAN single point (12 atoms, 726 k-points): 52 s on 4 vCPUs (AMD EPYC).", "Together these used 10 vCPU-minutes."]}}